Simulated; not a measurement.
{"formula": "LaH2I", "space_group": "R-3m", "property": "spin–orbit splittings at the band edges", "method": {"name": "r²SCAN with spin–orbit coupling", "program": "dft", "known_error": "In our tests on 11 semiconductors with no atom heavier than tellurium, r²SCAN's split-off energies were typically 5% under the measured ones (in Carrier and Wei, arXiv:cond-mat/0403409), while its gaps are usually too narrow, and its spin splittings have had only one test against measurement (Sakano et al., arXiv:1205.3005)."}, "notes": ["The bands, and so the gap, were made self-consistent with spin–orbit coupling, with no atom moved.", "The crystal has an inversion, which with time reversal keeps every level twofold, so no band's spins are split.", "Coordinates of k are in the reciprocal axes of the conventional cell.", "The remaining notes are on the crystal's structure and ground state.", "The gap in r²SCAN+rVV10 is typically 20 to 30% too narrow, by our tests."], "values": {"r²SCAN_gap_without_the_coupling_eV": 2.58, "r²SCAN_gap_with_the_coupling_eV": 2.57, "valence_top_at": "Γ", "conduction_bottom_at": "near k = (0.32, 0.33, 1.32)", "valence_spin_splitting_meV": 0, "valence_spin_splitting_coefficient_α_eV_Å": 0, "conduction_spin_splitting_meV": 0, "conduction_spin_splitting_coefficient_α_eV_Å": 0}, "structure": {"cell": {"a": 4.104, "c": 34.083}, "sites": [["La", "6c", 0, 0, 0.1163], ["H", "6c", 0, 0, 0.1876], ["H", "6c", 0, 0, 0.4552], ["I", "6c", 0, 0, 0.2827]], "relaxed_in": "r²SCAN+rVV10", "starting_structure": "a calculated one, made by putting other elements into a structure from the Materials Project or the Crystallography Open Database and relaxing it with the learned potential PET-OMat"}, "ground_state": {"method": "r²SCAN+rVV10", "program": "dft", "energy_above_hull_meV_per_atom": 0, "magnetic_order": "none"}, "notes_on_the_results": {"notes": ["Without the coupling, neither edge is a threefold level that lies clear of the other bands, so no split-off energy is given."]}, "run_times": {"this_property": ["r²SCAN single point, 2 runs (8 atoms): 4 s (64 k-points) and 6 s (338 k-points) on 4 vCPUs.", "r²SCAN single point with band energies, 4 runs (8 atoms, 64 k-points): from 4 s (bands at 19 k-points) to 6 s (bands at 31 k-points) on 4 vCPUs, summing to 21 s.", "r²SCAN+SOC single point with band energies (8 atoms, 64 k-points, with a search for the band edges over many further k-points): 11 s on 16 vCPUs (Intel Xeon).", "Together these used 5.0 vCPU-minutes."]}}